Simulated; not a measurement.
{"formula": "C38H22Br2N2O6Zn", "space_group": "P-1", "property": "relaxed structure and formation energy", "method": {"name": "r²SCAN+rVV10", "program": "dft", "known_error": "On molecular and organic crystals with hydrogen in our tests, none with a Hubbard U, it put 14 formation energies 0.1 eV per atom below their measured enthalpies, and made volumes 5% too small, on average. Its competing phases and elements may have used any of our builds. Put on one zero, their energies agreed within 0.13 meV per atom in nine of ten, but about one magnetic run in fifty ended in another state."}, "notes": ["The hull is built from a list of measured and predicted phases of these elements, in the same method. Most of those were relaxed by a learned potential and then loosely by DFT, which in a few left the potential's cell as it was.", "The formation energy leaves out zero-point energy, which matters with so much hydrogen.", "The cohesive energy is relative to free atoms, and not to free molecules.", "An organic compound can lie far above the hull and still keep, since its bonds change only over high barriers.", "The groups are judged by their atoms' distances, and leave out bonds to metals.", "A label such as H1 counts that element's sites, in the structure's order.", "The formation energy is relative to N₂ molecules, H₂ molecules, hcp Zn, graphite, O₂ molecules and solid Br₂.", "Our list of phases has no other structure of this formula, so none was compared."], "caution": "Some of these results are doubtful; see the notes after them.", "values": {"formation_energy_eV_per_atom": -0.129, "energy_above_hull_meV_per_atom": 263, "cohesive_energy_eV_per_atom": 5.42, "band_gap_eV": 1.61, "gap_is_direct": false, "least_direct_gap_eV": 1.63, "density_g_per_cm3": 1.85, "volume_Å3_per_atom": 10.49, "magnetic_order": "none", "covalent_groups_of_non_metals_per_formula_unit": {"C5H5N": 2, "C14H6BrO3": 2}, "dimensions_of_bonding": 0, "is_polar": false, "nearest_neighbours_Å": {"H–C": 1.08, "C–O": 1.23, "N–C": 1.34, "C–C": 1.37, "C–Br": 1.9, "Zn–O": 2.04}, "neighbours": {"N": "2 C at 1.34 Å (118° apart) and 1 Zn at 2.17 Å", "H1, H2, H3, H4, H5, H6, H7, H8, H9, H10 and H11": "1 C at 1.08 Å", "Zn": "4 O (2 at 2.04 and 2 at 2.09 Å) and 2 N at 2.17 Å [ZnO₄N₂ octahedron, angles 85 to 95°]", "C1, C3 and C12": "1 O at 1.23 to 1.27 Å and 2 C at 1.44 to 1.48 Å", "C2, C6, C9, C10, C14, C15, C16, C18 and C19": "1 H at 1.08 Å and 2 C at 1.37 to 1.44 Å (C–C–C 119 to 121°)", "C4, C7, C8 and C11": "3 C at 1.38 to 1.48 Å", "C5": "2 C at 1.37 and 1.40 Å (123° apart) and 1 Br at 1.90 Å", "C13 and C17": "1 H at 1.08 Å, 1 N at 1.34 Å and 1 C at 1.38 to 1.39 Å (N–C–C 123°)", "O1 and O2": "1 C at 1.25 to 1.27 Å and 1 Zn at 2.04 to 2.09 Å (C–O–Zn 131°)", "O3": "1 C at 1.23 Å", "Br": "1 C at 1.90 Å"}, "lowest_mixture_of_other_formulas": [{"formula": "C", "share_of_atoms": 0.521}, {"formula": "H2O", "space_group": "R-3", "share_of_atoms": 0.211, "formation_energy_eV_per_atom": -1.067, "structure_is_from": "the Materials Project"}, {"formula": "NH4Br", "space_group": "P-43m", "share_of_atoms": 0.169, "formation_energy_eV_per_atom": -0.6, "structure_is_from": "the Materials Project"}, {"formula": "CH4", "space_group": "I-43m", "share_of_atoms": 0.07, "formation_energy_eV_per_atom": -0.258, "structure_is_from": "the Materials Project"}, {"formula": "ZnO", "space_group": "P6_3mc", "share_of_atoms": 0.028, "formation_energy_eV_per_atom": -1.665, "structure_is_from": "the Materials Project"}], "energy_above_that_mixture_meV_per_atom": 263}, "structure": {"cell": {"a": 7.86, "b": 9.475, "c": 11.017, "alpha": 106.05, "beta": 103.69, "gamma": 98.89}, "sites": [["N", "2i", 0.274, 0.1148, 0.0276], ["H", "2i", 0.0218, 0.3426, 0.388], ["H", "2i", 0.1044, 0.5968, 0.0556], ["H", "2i", 0.1969, 0.3756, 0.1084], ["H", "2i", 0.2044, 0.1599, 0.8521], ["H", "2i", 0.2313, 0.7116, 0.9376], ["H", "2i", 0.3066, 0.148, 0.6607], ["H", "2i", 0.3096, 0.8138, 0.7667], ["H", "2i", 0.3551, 0.4021, 0.3384], ["H", "2i", 0.3726, 0.0797, 0.2057], ["H", "2i", 0.4077, 0.6471, 0.5183], ["H", "2i", 0.4839, 0.7186, 0.1302], ["Zn", "1a", 0, 0, 0], ["C", "2i", 0.0706, 0.1259, 0.2965], ["C", "2i", 0.0778, 0.2511, 0.4082], ["C", "2i", 0.1395, 0.8697, 0.2201], ["C", "2i", 0.1432, 0.0026, 0.3239], ["C", "2i", 0.1628, 0.2578, 0.5339], ["C", "2i", 0.17, 0.6049, 0.1561], ["C", "2i", 0.199, 0.7419, 0.2558], ["C", "2i", 0.2255, 0.0158, 0.4575], ["C", "2i", 0.2377, 0.1415, 0.5613], ["C", "2i", 0.2239, 0.4828, 0.1858], ["C", "2i", 0.2837, 0.7551, 0.3867], ["C", "2i", 0.311, 0.8977, 0.493], ["C", "2i", 0.3157, 0.1703, 0.9362], ["C", "2i", 0.312, 0.4976, 0.316], ["C", "2i", 0.3418, 0.6332, 0.4161], ["C", "2i", 0.3706, 0.7567, 0.9464], ["C", "2i", 0.4084, 0.1243, 0.1324], ["C", "2i", 0.4128, 0.814, 0.8515], ["C", "2i", 0.4902, 0.2371, 0.9461], ["O", "2i", 0.0034, 0.1333, 0.1819], ["O", "2i", 0.0869, 0.8529, 0.0992], ["O", "2i", 0.4009, 0.9186, 0.6066], ["Br", "2i", 0.1939, 0.4349, 0.6783]], "relaxed_in": "r²SCAN+rVV10", "before_relaxation": {"source": "a measured one from the Crystallography Open Database", "space_group": "P-1", "cell": {"a": 8.091, "b": 9.645, "c": 11.301, "alpha": 105.48, "beta": 106.12, "gamma": 99.23}, "sites": [["N", "2i", 0.2758, 0.1175, 0.0315], ["H", "2i", 0.0352, 0.3215, 0.3838], ["H", "2i", 0.123, 0.6074, 0.0727], ["H", "2i", 0.2115, 0.41, 0.1268], ["H", "2i", 0.2228, 0.1568, 0.8658], ["H", "2i", 0.2605, 0.718, 0.9325], ["H", "2i", 0.2819, 0.1425, 0.6391], ["H", "2i", 0.3246, 0.8, 0.7719], ["H", "2i", 0.3704, 0.433, 0.3378], ["H", "2i", 0.3866, 0.0999, 0.2009], ["H", "2i", 0.4017, 0.6497, 0.5003], ["H", "2i", 0.4941, 0.7346, 0.1134], ["Zn", "1a", 0, 0, 0], ["C", "2i", 0.0781, 0.1221, 0.2903], ["C", "2i", 0.0843, 0.2444, 0.3989], ["C", "2i", 0.144, 0.873, 0.2185], ["C", "2i", 0.1475, 0.003, 0.3196], ["C", "2i", 0.1609, 0.248, 0.5231], ["C", "2i", 0.1783, 0.6176, 0.1596], ["C", "2i", 0.2037, 0.7475, 0.2551], ["C", "2i", 0.2255, 0.0155, 0.4538], ["C", "2i", 0.231, 0.1362, 0.5527], ["C", "2i", 0.2355, 0.4998, 0.1928], ["C", "2i", 0.2862, 0.7614, 0.3851], ["C", "2i", 0.3071, 0.8986, 0.4893], ["C", "2i", 0.3152, 0.1665, 0.9405], ["C", "2i", 0.3256, 0.5103, 0.3183], ["C", "2i", 0.3462, 0.6406, 0.4137], ["C", "2i", 0.3773, 0.7583, 0.9411], ["C", "2i", 0.411, 0.1323, 0.1357], ["C", "2i", 0.4151, 0.8073, 0.8468], ["C", "2i", 0.4847, 0.2303, 0.9514], ["O", "2i", 0.0122, 0.1294, 0.1765], ["O", "2i", 0.0919, 0.8564, 0.0997], ["O", "2i", 0.391, 0.9189, 0.6037], ["Br", "2i", 0.1802, 0.4173, 0.6632]]}}, "measured": ["Measured at 295 K: a = 8.091 Å, b = 9.645 Å, c = 11.301 Å, α = 105.48°, β = 106.12° and γ = 99.23° (Ali et al., Acta Crystallographica E, 2005; COD 2205418). The relaxed volume is 5.7% smaller. In the measured cell, the relaxed fractional coordinates put every atom but H within 0.20 Å of its measured place, and every H within 0.33 Å. A measured place of H is often rough, above all where it was found with X-rays, which hardly see H and put it too near the atom that it is bonded to."], "notes_on_the_results": {"notes": ["DFT reaches this structure both by itself and after a learned potential has taken the relaxation's first steps. No distortion of lower symmetry was looked for, except any that an order of spins or orbitals brings, so the crystal may be unstable against one.", "Its volume ends 6% smaller than in the measured structure from which it began. The calculation leaves out thermal and zero-point expansion.", "The strongest bonds, judged by their lengths, form separate ZnC₃₈O₆N₂H₂₂Br₂ groups, and the shortest contact between those is H–H at 2.11 Å. Between atoms other than H it is C–O at 3.08 Å.", "No moments survive from a start with parallel spins.", "The band gap is indirect, from the zone-boundary point k = (0.5, 0, 0) to the zone-boundary point k = (0, 0, 0.5). The least direct gap lies at the zone-boundary point k = (0, 0, 0.5). Here k is in the reciprocal axes of the conventional cell.", "In our tests on crystals of molecules, so narrow a gap in r²SCAN+rVV10 was typically 25 to 40% narrower than HSE06's, which may itself be too narrow."]}, "run_times": {"relaxation_and_ground_state": ["The learned potential PET-MAD, first guess at the structure, which DFT may not use (71 atoms): 51 s on 4 vCPUs (Intel Xeon).", "r²SCAN+rVV10 single point, 2 runs (71 atoms, 12 k-points, spin-polarised): 16 to 19 s each on 16 vCPUs (AMD EPYC).", "r²SCAN+rVV10 relaxation, 6 runs (71 atoms): from 13 s (12 k-points, 2 steps) to 1.9 min (12 k-points, 15 steps) on 16 vCPUs, summing to 4.4 min.", "r²SCAN+rVV10 single point with band energies, 3 runs (71 atoms, 12 k-points): from 18 s (bands at 15 k-points) to 37 s (bands at 66 k-points) on 16 vCPUs (AMD EPYC), summing to 79 s.", "Together these used 1.7 vCPU-hours."]}}